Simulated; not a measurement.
{"formula": "K2C3O3N3H", "space_group": "Cmcm", "property": "effective masses", "method": {"name": "r²SCAN without spin–orbit coupling or phonons, as the bare bands' conductivity masses, averaged over each edge's carriers at 300 K", "program": "The DFT code and BoltzTraP2 26.3.1", "known_error": "We have no test on bands as narrow as its holes', whose masses depend strongly on the functional, and whose real carriers often hop as small polarons, while in our tests the electrons' masses of 12 semiconductors were 8% off HSE06's."}, "notes": ["A carrier's mass is the harmonic mean over directions.", "The distance to the next band is the least at one k-point, among the states within 0.1 eV of the edge.", "Values are capped at 50 mₑ. A heavier mass is only rough, and the interpolation's noise can make it far too light.", "Coordinates of k are in the reciprocal axes of the conventional cell.", "The remaining notes are on the crystal's structure and ground state.", "The gap in r²SCAN is typically 20 to 30% too narrow, by our tests."], "values": {"electron_mass_mₑ": 2.8, "electron_masses_by_direction_mₑ": {"along b": 1.2, "along c": 4.4, "along a": "over 50"}, "electron_density_of_states_mass_mₑ": 6.2, "effective_density_of_conduction_states_at_300_K_per_cm3": 3.8e+20, "conduction_bottom_at": "zone-boundary point k = (0.5, 0.5, 0)", "distance_to_the_next_conduction_band_eV": 0.22, "hole_mass_mₑ": 9.5, "hole_masses_by_direction_mₑ": {"along c": 5.0, "along a": 15, "along b": 20}, "hole_density_of_states_mass_mₑ": 11, "effective_density_of_valence_states_at_300_K_per_cm3": 9.8e+20, "valence_top_at": "near k = (1, 0.21, 0)", "distance_to_the_next_valence_band_eV": 0.03}, "structure": {"cell": {"a": 13.087, "b": 6.631, "c": 6.84}, "sites": [["K", "8e", 0.177, 0, 0], ["C", "4c", 0, 0.2455, 0.25], ["C", "8g", 0.0926, 0.5415, 0.25], ["O", "4c", 0, 0.0535, 0.25], ["O", "8g", 0.1726, 0.6467, 0.25], ["N", "4c", 0, 0.6402, 0.25], ["N", "8g", 0.0926, 0.3396, 0.25], ["H", "4c", 0, 0.794, 0.25]], "relaxed_in": "r²SCAN", "starting_structure": "a measured one from the Crystallography Open Database"}, "ground_state": {"method": "r²SCAN", "program": "dft", "energy_above_hull_meV_per_atom": 0, "magnetic_order": "none"}, "notes_on_the_results": {"notes": ["Electrons, whose edge lies at the zone-boundary point k = (0.5, 0.5, 0): 1.18 mₑ along b, 4.42 along c and over 3400 along a, with a harmonic mean of 2.78. Their density-of-states mass, with all bands and valleys, is 6.17 mₑ. At the edge's own wavevector, the next band lies 0.52 eV higher. Among the states within 0.1 eV of the edge, that vertical distance falls to about 0.22 eV."]}, "run_times": {"this_property": ["r²SCAN single point with band energies, 5 runs (24 atoms, 36 k-points): from 8 s (bands at 42 k-points) to 18 s (bands at 258 k-points) on 16 vCPUs (AMD EPYC), summing to 74 s.", "r²SCAN single point with band energies, 2 runs (24 atoms, 36 k-points): 8 s (bands at 2 k-points) and 9 s (bands at 20 k-points) on 4 vCPUs (AMD EPYC).", "BoltzTraP2, band interpolation and Boltzmann transport (24 atoms, 10 bands, 542 irreducible k-points): 27 s on 4 vCPUs (AMD EPYC).", "Together these used 23 vCPU-minutes."]}}